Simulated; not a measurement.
{"formula": "Na2CdTeS", "space_group": "P3m1", "property": "spin–orbit splittings at the band edges", "method": {"name": "r²SCAN with spin–orbit coupling", "program": "dft", "known_error": "In our tests on 11 semiconductors with no atom heavier than tellurium, r²SCAN's split-off energies were typically 5% under the measured ones (in Carrier and Wei, arXiv:cond-mat/0403409), while its gaps are usually too narrow, and its spin splittings have had only one test against measurement (Sakano et al., arXiv:1205.3005)."}, "notes": ["The bands, and so the gap, were made self-consistent with spin–orbit coupling, with no atom moved.", "Coordinates of k are in the reciprocal axes of the conventional cell.", "The remaining notes are on the crystal's structure and ground state.", "The gap in r²SCAN+rVV10 is typically 20 to 30% too narrow, by our tests.", "With spin–orbit coupling a gap in r²SCAN+rVV10 is usually too narrow, so it needn't be nearer the real one than the gap without."], "values": {"r²SCAN_gap_without_the_coupling_eV": 1.96, "r²SCAN_gap_with_the_coupling_eV": 1.73, "valence_top_at": "Γ", "conduction_bottom_at": "near k = (0.01, 0, 0)", "valence_split_off_energy_eV": 0.59, "valence_spin_splitting_meV": 0, "valence_spin_splitting_coefficient_α_eV_Å": "under 0.05", "conduction_spin_splitting_meV": 8, "conduction_spin_splitting_coefficient_α_eV_Å": 0.46}, "structure": {"cell": {"a": 4.574, "c": 7.116}, "sites": [["Na", "1a", 0, 0, 0], ["Na", "1b", "1/3", "2/3", 0.2699], ["Cd", "1c", "2/3", "1/3", 0.716], ["Te", "1a", 0, 0, 0.5539], ["S", "1c", "2/3", "1/3", 0.072]], "relaxed_in": "r²SCAN+rVV10", "starting_structure": "a calculated one, made by putting other elements into a structure from the Materials Project or the Crystallography Open Database and relaxing it with the learned potential PET-OMat"}, "ground_state": {"method": "r²SCAN+rVV10", "program": "dft", "energy_above_hull_meV_per_atom": 1, "magnetic_order": "none"}, "notes_on_the_results": {"notes": ["Without the coupling, the valence edge at Γ has three levels within 58 meV. With it, the second pair of levels there lies 114 meV lower than the first, and the third 649 meV lower. That fits one threefold level which the crystal field has split, with a split-off energy of 590 meV, though the levels' orbitals weren't examined.", "Without the coupling, the conduction edge isn't a threefold level that lies clear of the other bands, so it gets no split-off energy.", "Spins at the valence edge: the band's two branches lie within 1 meV of each other. Near Γ they have no splitting that is linear in k, or one with a coefficient under 0.05 eV Å. The fit gives about 0.010, which is too small to be resolved here.", "Spins at the conduction edge: the band's two branches lie 7.5 meV apart. The edge lies 0.008 Å⁻¹ from Γ, where time reversal makes them meet, and 1.9 meV lower than the band there. Near Γ they part by 2αk, with a linear coefficient α of 0.46 eV Å across [0 0 1] and next to nothing along it. The spins circle round the point at right angles to k, in Rashba's pattern. Their component along any one axis makes up at most 50% of their squared length, with each direction of k weighted by its splitting squared. Rashba's pattern makes up 100% of the spins' squared length, with the same weights."]}, "run_times": {"this_property": ["r²SCAN single point, 2 runs (5 atoms): 5 s (100 k-points) and 7 s (384 k-points) on 4 vCPUs (AMD EPYC).", "r²SCAN single point with band energies, 2 runs (5 atoms, 100 k-points): 6 s (bands at 7 k-points) and 9 s (bands at 68 k-points) on 4 vCPUs (AMD EPYC).", "r²SCAN+SOC single point with band energies (5 atoms, 100 k-points, with a search for the band edges over many further k-points): 9 s on 16 vCPUs (AMD EPYC).", "Together these used 4.2 vCPU-minutes."]}}